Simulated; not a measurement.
{"formula": "TiV5C6", "space_group": "C2/m", "property": "electric field gradients and quadrupole couplings", "method": {"name": "r²SCAN", "program": "dft", "known_error": "In our tests on 74 crystals, 83 quadrupole couplings of various elements lay typically 10% from the measured ones, and within 25% four times in five, though small ones can be far off."}, "notes": ["The gradients are for atoms at rest. Vzz is the tensor's principal value of largest size. A coupling is the size of eQVzz/h, for the isotope's tabulated quadrupole moment Q (Stone, IAEA, INDC(NDS)-0833, 2021). A site's number counts its element's sites in the structure's order."], "caution": "Some of these results are doubtful; see the notes after them.", "structure": {"cell": {"a": 5.111, "b": 8.851, "c": 5.111, "beta": 109.48}, "sites": [["Ti", "2a", 0, 0, 0], ["V", "2d", 0, 0.5, 0.5], ["V", "4g", 0, 0.3337, 0], ["V", "4h", 0, 0.166, 0.5], ["C", "4i", 0.2534, 0, 0.7491], ["C", "8j", 0.2469, 0.3316, 0.7459]], "relaxed_in": "r²SCAN", "starting_structure": "a calculated one from the Alexandria database"}, "values": {"sites": {"Ti": {"Vzz_1e21_V_per_m2": -0.29, "asymmetry": 0.08, "isotope": "49Ti", "quadrupole_coupling_size_MHz": 1.72, "highest_NQR_line_MHz": 0.368}, "V1": {"Vzz_1e21_V_per_m2": 1.09, "asymmetry": 0.08, "Vzz_axis": "along b", "isotope": "51V", "quadrupole_coupling_size_MHz": 1.37, "highest_NQR_line_MHz": 0.293}, "V2": {"Vzz_1e21_V_per_m2": 0.83, "asymmetry": 0.05, "Vzz_axis": "at 57° to its shortest bond (to C)", "isotope": "51V", "quadrupole_coupling_size_MHz": 1.04, "highest_NQR_line_MHz": 0.223}, "V3": {"Vzz_1e21_V_per_m2": 0.7, "asymmetry": 0.55, "Vzz_axis": "along a", "isotope": "51V", "quadrupole_coupling_size_MHz": 0.874, "highest_NQR_line_MHz": 0.181}, "C1": {"Vzz_1e21_V_per_m2": -0.19, "asymmetry": 0.14}, "C2": {"Vzz_1e21_V_per_m2": -0.22, "asymmetry": 0.18}}}, "ground_state": {"method": "r²SCAN", "program": "dft", "energy_above_hull_meV_per_atom": 60, "magnetic_order": "none"}, "notes_on_the_results": {"notes": ["By Löwdin's projections, V1's d orbitals hold 3.75 electrons, and dxy + dx²−y² − (dxz + dyz)/2 − dz² is +0.04, with z along the axis of Vzz; V2's d orbitals hold 3.75 electrons, and dxy + dx²−y² − (dxz + dyz)/2 − dz² is +0.04, with z along the axis of Vzz; V3's d orbitals hold 3.75 electrons, and dxy + dx²−y² − (dxz + dyz)/2 − dz² is +0.03, with z along the axis of Vzz. These counts move charge from anions to cations, so they compare only between sites with like neighbours, and to about 0.03 electron. A positive imbalance makes Vzz more positive, but uneven p orbitals, which aren't counted, often outweigh it.", "At Ti, C1 and C2, a coarser mesh of k-points may change the gradient by up to a quarter, or by 0.04 × 10²¹ V/m² where it is small."]}, "run_times": {"this_property": ["r²SCAN single point with electric field gradients, 2 runs (12 atoms): 11 s (768 k-points) and 21 s (2,028 k-points) on 16 vCPUs (AMD EPYC).", "r²SCAN single point (12 atoms, 864 k-points): 19 s on 16 vCPUs (AMD EPYC).", "Together these used 14 vCPU-minutes."]}}